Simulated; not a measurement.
{"formula": "YCuTeS", "space_group": "P2_1/c", "property": "point defect", "of": {"defect": "F on Te's site"}, "method": {"name": "r²SCAN supercell at one k-point, searched from several starting structures in PBEsol, corrected for its size, and set against HSE06's band edges", "program": "VASP 6.6.1, with our DFT code for the band edges and the permittivity, and pydefect 0.10.1 for the correction"}, "notes": ["Charges from +1 to −1 were calculated, in a supercell of 48 atoms whose images lie 9.7 Å apart. There, at one mean-value k-point, away from Γ, VASP relaxed twelve defect structures with PBEsol, and then, with r²SCAN, the best at each charge that the defect held. A relaxation stops, often at its first step in the second functional, once it is predicted to gain under 4 meV more in the first or 8 meV in the second, and that gain is counted. One that runs out of steps may have up to 50 meV left. The size correction (after Kumagai and Oba) uses a static permittivity of 20 to 37 by axis.", "F₂ is taken as no richer than at 1000 K and 1 bar, and all else is at 0 K.", "Only the nearest neighbours are listed, so longer bonds may be left out.", "The remaining notes are on the crystal's structure and ground state.", "r²SCAN puts Cu's and Ag's filled d levels too high, so such a compound's gap is typically 0.6 to 1.1 eV too narrow, and can close.", "With spin–orbit coupling a gap in r²SCAN is usually too narrow, so it needn't be nearer the real one than the gap without."], "caution": "Some of these results are doubtful; see the notes after them.", "structure": {"cell": {"a": 6.309, "b": 7.42, "c": 7.441, "beta": 92.73}, "sites": [["Y", "4e", 0.1377, 0.0227, 0.2699], ["Cu", "4e", 0.4229, 0.6543, 0.4637], ["Te", "4e", 0.3791, 0.1115, 0.7242], ["S", "4e", 0.0774, 0.7322, 0.4993]], "relaxed_in": "r²SCAN", "starting_structure": "a guess, made by putting other elements into another crystal's structure, and relaxing or resizing it with learned potentials"}, "values": {"host_band_gap_eV": 1.13, "stable_charges": [1, -1], "transition_levels": [{"charges": "+1/-1", "above_valence_band_eV": 0.96, "below_conduction_band_eV": 0.17}], "formation_energy_with_fermi_level_at_valence_band_top_eV": {"+1": 1.75, "-1": 3.67}, "formation_energy_with_fermi_level_in_mid_gap_eV": 2.31, "growth_for_these_energies": {"favours_the_defect": "most", "chemical_potentials_from_elements_at_0_K_eV": {"F": -4.73, "Te": -0.22}, "in_equilibrium_with": ["the phases into which the crystal would decompose, in its place", "elemental Cu", "solid Cu₇Te₄ from OQMD", "solid Y₂TeS₂ from the Materials Project", "solid YSF from the Materials Project"]}}, "ground_state": {"method": "r²SCAN", "program": "our DFT code", "energy_above_hull_meV_per_atom": 35, "magnetic_order": "none"}, "notes_on_the_results": {"notes": ["Aligned by the mean electrostatic potential, HSE06's valence-band top lies 0.40 eV below r²SCAN's, and its conduction-band bottom 0.02 eV above r²SCAN's, whose gap is 0.71 eV with the supercell's settings. These values leave out spin–orbit coupling, which narrows the ground state's gap by 0.10 eV. Unless it is said below, a deep level stays put while those edges move, so its depth changes by that edge's shift.", "The level (+1/−1) takes more than one electron at once (negative U), and there the charge 0 lies 0.16 eV higher by a hydrogen-like estimate.", "At a charge of +1, it has 2 Y at 2.24 to 2.34 Å, where Te had 3 Cu at 2.59 to 2.66 Å and 3 Y at 3.14 to 3.41 Å (of which 1 Y is now 4.59 Å away and 3 Cu are now 3.41 to 4.15 Å away), and lies 1.1 Å off the site, and one Cu atom has moved 1.3 Å away from the defect's site. At a charge of −1, it has 2 Y at 2.22 to 2.26 Å, where Te had 3 Cu at 2.59 to 2.66 Å and 3 Y at 3.14 to 3.41 Å (of which 2 Y are now 3.54 to 4.36 Å away and 3 Cu are now 2.93 to 3.50 Å away), and lies 1.6 Å off the site, and one Cu atom has moved 1.1 Å towards the defect's site.", "These energies put the crystal 35 meV per atom above its competing phases of other formulas, so it is taken as level with them, which narrows the chemical potentials' range or fixes them."], "on_the_method": {"known_error": "Twenty donors' levels were 0.15 eV from measured ones on average, but the seven deeper than 0.1 eV were 0.4 off and the worst 1.4; formation energies were 0.5 eV off for Schottky and Frenkel pairs, nearly all in halides, and a like calculation of neutral oxygen vacancies was 0.8 eV off."}}, "run_times": {"this_property": ["Our DFT code, r²SCAN single point (16 atoms, 36 k-points): 15 s on 4 vCPUs (Intel Xeon).", "Our DFT code, HSE06 single point with band energies (16 atoms, 54 k-points, bands at 1 k-point): 4.4 min on 16 vCPUs (AMD EPYC).", "Our DFT code, HSE06 single point (16 atoms, 54 k-points): 3.6 min on 16 vCPUs (AMD EPYC).", "Our DFT code, r²SCAN single point with band energies (16 atoms, 54 k-points, bands at 4 k-points): 19 s on 4 vCPUs (Intel Xeon).", "Our DFT code, r²SCAN DFPT Γ-point phonons, permittivity and Born charges with their ground state (16 atoms, 108 k-points, 441-point k-mesh for the density and further k-points of its own for the field's response): 6.4 min on 16 vCPUs (AMD EPYC).", "pydefect, finite-size charge corrections, 10 runs: 2 to 3 s each on 4 vCPUs, summing to 22 s.", "Its runs, timed or not, include those on the perfect crystal, and any on an element, but not those behind its hull of competing phases."]}}